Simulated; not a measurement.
{"formula": "CeB6", "space_group": "Pm-3m", "property": "relaxed structure and ground state", "method": {"name": "optB86b-vdW", "program": "VASP 6.6.1", "in_general": "The crystal is relaxed with density functional theory in VASP, a plane-wave PAW code, using optB86b-vdW, a nonlocal van der Waals functional, with spin. DFT starts from a learned potential's guess (PET-MAD or PET-OMat) where that lies near the starting structure, and from the starting structure too where the guess goes far. A few collinear magnetic orders are tried wherever a moment survives, and the relaxation keeps the starting symmetry unless such an order lowers it. All this is at 0 K, for perfectly ordered crystals, without zero-point energy, spin–orbit coupling or a Hubbard U. VASP gives the energies, forces and stresses, and our own optimiser moves the atoms and the cell, with the stress corrected for the finite cutoff.", "caveats": ["A partly filled f shell can have several states, which VASP didn't search, so this one may not be the lowest. We haven't tested this functional against measurements on such crystals."]}, "notes": ["Ce's 4f electrons are in the valence. Functionals often place such levels poorly, and we haven't tested optB86b-vdW on them.", "A partly filled f shell can have several states, which VASP didn't search, so this one may not be the lowest. We haven't tested this functional against measurements on such crystals."], "caution": "Some of these results are doubtful; see the notes after them.", "values": {"volume_Å3_per_atom": 9.93, "density_g_per_cm3": 4.9, "formation_energy_eV_per_atom": -0.517, "band_gap_eV": 0.0, "magnetic_order": "ferromagnetic", "net_spin_moment_μB_per_formula_unit": 0.78, "largest_atomic_spin_moment_μB": 0.69}, "structure": {"cell": {"a": 4.112}, "sites": [["Ce", "1a", 0, 0, 0], ["B", "6f", 0.1981, 0.5, 0.5]], "relaxed_in": "optB86b-vdW", "starting_structure": "a measured one from the Crystallography Open Database", "before_relaxation": {"space_group": "Pm-3m", "cell": {"a": 4.141}, "sites": [["Ce", "1a", 0, 0, 0], ["B", "6f", 0.2011, 0.5, 0.5]]}}, "measured": ["Measured at 298 K: a = 4.141 Å (Tanaka and Ōnuki, Acta Crystallographica B, 2002; COD 2103136). The relaxed volume is 2.1% smaller. In the measured cell, the relaxed fractional coordinates put every atom within 0.02 Å of its measured place."], "notes_on_the_results": {"notes": ["Relaxed CeB₆: space group Pm-3m, 7 atoms in the primitive cell, 9.93 Å³ per atom, 4.90 g/cm³", "Neighbours: Ce has 24 B at 3.02 Å. B has 5 B (1 at 1.63 and 4 at 1.76 Å) and 4 Ce at 3.02 Å.", "Formation energy: −0.517 eV per atom, from fcc Ce (space group Fm-3m) and α-rhombohedral B (space group R-3m).", "Magnetism: undecided, since the lowest states are too close to rank with confidence. One has opposed spins and no net moment, and the results here are for another, which is ferromagnetic, with a net moment of 0.78 μB per formula unit (μ₀M = 0.130 T). The moments within atomic spheres, whose radii are about 0.4 of each atom's shortest bond and so grow with it, are Ce 0.69 μB.", "No state is clearly lower than this one, of those found from six collinear starts. On the structure relaxed from parallel spins, rougher runs with fewer k-points give the states these energies in meV per Ce, by the share of Ce–Ce pairs that are opposed: parallel, 0; 1/3 at 4.11 Å, +2.2; all at 4.11 Å, +9.4; 2/3 at 4.11 Å, +9.9. With the full k-points, and relaxed only where that promised a gain, the best other state lies 2.4 meV per Ce lower. That is within these runs' error, and here parallel spins are shown. The list leaves out further states, from +13.2 up.", "Band gap (optB86b-vdW): none, so it is a metal. The density of states at the Fermi level, averaged over about 0.1 eV, is 0.84 per eV per atom. Its spin polarisation is 76%, in favour of the majority spin."]}, "run_times": {"this_calculation": ["VASP, optB86b-vdW single point, 11 runs: from 30 s (7 atoms, 500 k-points, light settings) to 1.9 min (14 atoms, 432 k-points, spin-polarised) on 16 vCPUs, summing to 10 min.", "VASP, optB86b-vdW single point (28 atoms, 128 k-points, spin-polarised, light settings): 2.6 min on 32 vCPUs (AMD EPYC).", "The learned potential PET-OMat, finite-difference Hessian to precondition DFT's relaxation (7 atoms): 9 s on 4 vCPUs (AMD EPYC).", "VASP, optB86b-vdW relaxation (7 atoms, 7×7×7 k-mesh, spin-polarised, 3 steps): 1.7 min on 16 vCPUs (AMD EPYC).", "VASP, optB86b-vdW single point with band energies (7 atoms, 864 k-points, bands at 78 k-points, spin-polarised): 53 s on 16 vCPUs (Intel Xeon).", "Together these used 4.8 vCPU-hours."]}}